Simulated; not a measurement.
{"formula": "LiTbSe2", "space_group": "R-3m", "property": "point defect", "of": {"defect": "interstitial H"}, "method": {"name": "DD-RSH-CAM supercell at one k-point, with the atoms held where r²SCAN left them after a search in PBEsol, and corrected for its size", "program": "VASP 6.6.1, with our DFT code for the band gap and the permittivities, and pydefect 0.10.1 for the correction", "known_error": "Hydrogen's levels were 0.13 eV from measured ones on average in eight semiconductors."}, "notes": ["Charges from +1 to −1 were calculated, in a supercell of 48 atoms whose images lie 10.7 Å apart. There, at one mean-value k-point, away from Γ, VASP relaxed ten defect structures with PBEsol, and then, with r²SCAN, the best at each charge that the defect held. A relaxation stops, often at its first step in the second functional, once it is predicted to gain under 4 meV more in the first or 8 meV in the second, and that gain is counted. One that runs out of steps may have up to 50 meV left. The size correction (after Kumagai and Oba) uses a static permittivity of 17 to 21 by axis.", "Only its likeliest places were calculated, so a lower one may have been missed. Only the nearest neighbours are listed, so longer bonds may be left out.", "The remaining notes are on the crystal's structure and ground state.", "Tb is calculated as trivalent, with its 4f electrons held in the core, so their moment and levels are left out. Its PAW file is pslibrary's, regenerated with an added f projector that was set by agreement with VASP.", "The gap in r²SCAN is typically 20 to 30% too narrow, by our tests."], "caution": "The crystal's structure or ground state is in some doubt; see the notes after the results.", "values": {"host_band_gap_eV": 2.66, "stable_charges": [1, -1], "transition_levels": [{"charges": "+1/-1", "above_valence_band_eV": 1.7, "below_conduction_band_eV": 0.96}]}, "structure": {"cell": {"a": 4.074, "c": 19.484}, "sites": [["Li", "3a", 0, 0, 0], ["Tb", "3b", 0, 0, 0.5], ["Se", "6c", 0, 0, 0.2507]], "relaxed_in": "r²SCAN", "starting_structure": "a calculated one from the Materials Project"}, "ground_state": {"method": "r²SCAN", "program": "our DFT code", "energy_above_hull_meV_per_atom": 0, "magnetic_order_without_4f_moments": "none"}, "notes_on_the_results": {"notes": ["VASP then ran DD-RSH-CAM on three of the defect's structures and on the perfect cell, with the atoms held. Those are the states that were stable in r²SCAN or might become so, and the hybrid hasn't tested any other charge. The valence-band top is the perfect cell's highest level, moved by r²SCAN's step from its k-point to the true top, and the gap of 2.7 eV is DD-RSH-CAM's by our DFT code. The 4f electrons of Tb are held in the core, so any band edge, level or trapping that they would bring is left out. DD-RSH-CAM's share of exact exchange falls from 100% at short range to 16% at long range, which is the inverse of the crystal's electronic permittivity, and is half way between at 0.4 Å.", "As the Fermi level rises through the gap, the defect's charge goes from +1 to −1. (+1/−1) lies 1.70 eV above the valence-band top and 0.96 eV below the conduction-band bottom. It takes more than one electron at once (negative U), and there the charge 0 lies 0.73 eV higher.", "Counting from the valence-band top, the study from r²SCAN's energies, in HSE06's gap of 2.3 eV, has (+1/−1) at 1.38 eV. That puts (+1/−1) 0.92 eV below HSE06's conduction-band bottom.", "At a charge of +1, it has 1 Se at 1.52 Å. At a charge of −1, it has 3 Tb at 2.21 Å, 1 Li at 2.52 Å and 1 Se at 2.62 Å.", "The remaining notes are on the crystal's structure and ground state.", "Learned potentials relaxed some other structures of this formula and put them higher, and DFT didn't calculate them, so one may still be lower."]}, "run_times": {"this_property": ["Our DFT code, r²SCAN DFPT permittivity and Born charges with their ground state (4 atoms, 108 k-points, 864-point k-mesh for the field's response in a reduced basis, 1,176-point k-mesh for the sum of the electric susceptibility): 3.5 min on 4 vCPUs (AMD EPYC).", "Our DFT code, RPA@r²SCAN dielectric matrix at one q-point with its ground state (4 atoms, 4 k-points, 838 empty bands, 150 eV screening cutoff): 10 s on 4 vCPUs (Intel Xeon).", "Our DFT code, DD-RSH-CAM single point (4 atoms, 108 k-points): 12 s on 16 vCPUs (Intel Xeon).", "Our DFT code, DD-RSH-CAM's screened stand-in single point with band energies (4 atoms, 108 k-points, bands at 1 k-point): 15 s on 16 vCPUs (Intel Xeon).", "Our DFT code, r²SCAN single point (4 atoms, 108 k-points): 7 s on 4 vCPUs (AMD EPYC).", "Our DFT code, HSE06 single point with band energies (4 atoms, 108 k-points, bands at 1 k-point): 25 s on 16 vCPUs (AMD EPYC).", "Our DFT code, r²SCAN single point with band energies (4 atoms, 196 k-points, bands at 4 k-points): 8 s on 4 vCPUs (AMD EPYC).", "Our DFT code, r²SCAN DFPT Γ-point phonons, permittivity and Born charges with their ground state (4 atoms, 108 k-points, 864-point k-mesh for the field's response in a reduced basis, 1,176-point k-mesh for the sum of the electric susceptibility): 3.1 min on 4 vCPUs (Intel Xeon 6975P-C).", "Our DFT code, r²SCAN DFPT Γ-point phonons with their ground state (4 atoms, 392 k-points): 1.7 min on 4 vCPUs (Intel Xeon 6975P-C).", "pydefect, finite-size charge corrections, 12 runs: 2 to 4 s each on 4 vCPUs, summing to 28 s.", "Its runs, timed or not, include those on the perfect crystal, and the semilocal search for the defect's structures."]}}